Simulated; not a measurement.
{"formula": "Ba2Pd4AuGe3", "space_group": "P-4m2", "property": "electric field gradients and quadrupole couplings", "method": {"name": "r²SCAN", "program": "our DFT code", "known_error": "These runs use's own PAW data, which differ from the ground state's."}, "notes": ["The gradients are for atoms at rest. Vzz is the tensor's principal value of largest size. A coupling is the size of eQVzz/h, for the isotope's tabulated quadrupole moment Q (Stone, IAEA, INDC(NDS)-0833, 2021). A site's number counts its element's sites in the structure's order.", "Spin–orbit coupling is left out, which can move the gradients at and beside Au. In our tests it moved some heavy elements' by next to nothing, and Bi's in Bi₂Se₃ by over half."], "caution": "Some of these results are doubtful; see the notes after them.", "structure": {"cell": {"a": 4.552, "c": 10.335}, "sites": [["Ba", "2g", 0, 0.5, 0.2549], ["Pd", "1a", 0, 0, 0], ["Pd", "1b", 0.5, 0.5, 0], ["Pd", "2g", 0, 0.5, 0.6431], ["Au", "1c", 0.5, 0.5, 0.5], ["Ge", "1d", 0, 0, 0.5], ["Ge", "2g", 0, 0.5, 0.8887]], "relaxed_in": "r²SCAN", "starting_structure": "a calculated one from the Alexandria database"}, "values": {"sites": {"Ba": {"Vzz_1e21_V_per_m2": 1.54, "asymmetry": 0.75, "isotope": "137Ba", "quadrupole_coupling_size_MHz": 8.77, "highest_NQR_line_MHz": 4.77}, "Pd1": {"Vzz_1e21_V_per_m2": 7.16, "asymmetry": 0.0, "isotope": "105Pd", "quadrupole_coupling_size_MHz": 114, "highest_NQR_line_MHz": 34.3}, "Pd2": {"Vzz_1e21_V_per_m2": 7.8, "asymmetry": 0.0, "isotope": "105Pd", "quadrupole_coupling_size_MHz": 124, "highest_NQR_line_MHz": 37.3}, "Pd3": {"Vzz_1e21_V_per_m2": -3.92, "asymmetry": 0.16, "isotope": "105Pd", "quadrupole_coupling_size_MHz": 62.5, "highest_NQR_line_MHz": 18.7}, "Au": {"Vzz_1e21_V_per_m2": 11.6, "asymmetry": 0.0, "Vzz_axis": "along c", "isotope": "197Au", "quadrupole_coupling_size_MHz": 154, "highest_NQR_line_MHz": 76.8}, "Ge1": {"Vzz_1e21_V_per_m2": -11.0, "asymmetry": 0.0, "isotope": "73Ge", "quadrupole_coupling_size_MHz": 52.4, "highest_NQR_line_MHz": 8.73}, "Ge2": {"Vzz_1e21_V_per_m2": -3.28, "asymmetry": 0.34, "isotope": "73Ge", "quadrupole_coupling_size_MHz": 15.5, "highest_NQR_line_MHz": 2.57}}}, "ground_state": {"method": "r²SCAN", "program": "our DFT code", "energy_above_hull_meV_per_atom": 86, "magnetic_order": "none"}, "notes_on_the_results": {"notes": ["By Löwdin's projections in our DFT code, Au's d orbitals hold 9.70 electrons, and dxy + dx²−y² − (dxz + dyz)/2 − dz² is −0.01, with z along the axis of Vzz. These counts move charge from anions to cations, so they compare only between sites with like neighbours, and to about 0.03 electron. A positive imbalance makes Vzz more positive, but uneven p orbitals, which aren't counted, often outweigh it.", "The gradient at Pd1, Pd2 and Pd3 is what is left of large parts that cancel. In our repeats of gradients over 0.3 × 10²¹ V/m² that passed our other checks, our DFT code's and VASP's sizes differed by over a quarter at 3 of 36 sites of Pd.", "The gradient at Au is less sure than the known error says. Those of linear gold(I) were 11 to 38% too small, and those of square-planar gold(III) up to 1.9 mm/s off, most of all where the measured one is near zero.", "At Ba, Pd1, Pd2, Pd3, Ge1 and Ge2, a coarser mesh of k-points may change the gradient by up to a quarter, or by 0.04 × 10²¹ V/m² where it is small."]}, "run_times": {"this_property": ["Our DFT code, r²SCAN single point with electric field gradients (10 atoms, 1,960 k-points): 90 s on 4 vCPUs (Intel Xeon).", "Our DFT code, r²SCAN single point with electric field gradients on a coarser k-mesh as a check (10 atoms, 864 k-points): 41 s on 4 vCPUs (Intel Xeon).", "Our DFT code, r²SCAN single point (10 atoms, 432 k-points): 45 s on 4 vCPUs (AMD EPYC).", "Together these used 12 vCPU-minutes."]}}